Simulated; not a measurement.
{"series": "N atoms in place of O in amorphous In–Ga–Zn oxides with In:Ga = 5:1", "what_changes": "Zn's share of the cations, and the rate of cooling where the members' names differ in it", "about": "These values are gathered from the members' own records, and the series may have further members that aren't given here. A pair of members is compared in the methods that have both. The methods disagree on it if two put it in opposite orders, each by more than any stated margin, and it's otherwise too close to tell if one is within that margin. Signs are counted likewise. A percentage is null where the mean size is within the margin. Agreement between methods doesn't show that they're right.", "quantities": [{"quantity": "the mean over sites of the level (+1/−1) from the conduction edge, in eV", "methods_and_checks": ["Plane-wave PAW DFT in our DFT code, in periodic amorphous cells of about 72 metal atoms that a learned potential quenched and r²SCAN relaxed. r²SCAN found the structures, and the hybrids are single points there. DD-PBE0 has 1/ε∞ of exact exchange, and HISS is a double range-separated hybrid. Each site is an O that was chosen at random, apart from its cell's others. \"HSE06, relaxed\" is no single point, but has each structure converged again in HSE06. At each charge DFT relaxed starting structures about the site. Where a first round of those gave a form of the wanted sort, with an even number of electrons, a learned potential proposed more. The lowest form of that sort was taken, which needn't be the lowest in the cell. Where hops were searched, it then settled, step by step, into any lower minimum that it reaches with its charge kept, either over less than 0.2 eV or, if that minimum is no hop away, by a way no higher than its lowest hop. The film wasn't annealed about it. At −1 it's the ion N³⁻ at the chosen O's site, or within 2.5 Å of it. At 0 that N has one hole, and at +1 it's bonded to a neighbouring O, wherever the two then lie. A lone N with two holes, or one that is bonded to several O, wasn't searched. A single hole counts as trapped if two atoms have at least 0.45 of its spin in r²SCAN, by Hirshfeld's moments. r²SCAN tends to spread a hole, and to distort the film too little about it. It may find none where a hybrid would, and the hybrids' single points may bind one too weakly. That, or a missed form, would make the correlation energy U too low. A formation energy has the Fermi level at the same method's conduction edge, counts N from ½N₂ and O from ½O₂ at rest, and has Kumagai and Oba's correction for a charge's images. A level (q/q′) is the Fermi level at which those charges' lowest forms tie. Unless they say otherwise, levels are counted from the same method's conduction edge in the perfect cell, with its atoms at rest, so a positive one is in the band. The valence edge is that cell's highest filled level, and a level under it means that the holes would rather be in the band. Two charges' forms may lie at different places, and what is calculated from both then includes the energy of that move. A site that has no such form, as one that traps nothing, has no value. Two sites that lead to one form count once. The methods share their sites, so they can agree on a difference that is only the sites' scatter. At 30 sites of ten such defects in three compositions, r²SCAN's search was repeated with up to twice the starts and other random shakes. Of their 55 forms, 51 kept their energy within 0.05 eV. The other four differed by 0.3 to 0.5 eV (20 to 35% of r²SCAN's mean gap), two each way, so a search can miss a lower form. In cells four times as large, relaxed again in r²SCAN at the lower cutoff and with no new search, 55 formation energies moved by 0.13 eV, and 39 levels by 0.12 (root mean squares; both about 9% of that gap). Those of charged added O, of two holes and of two trapped electrons moved by up to 0.5. At the same structures, 16 r²SCAN levels differed in VASP by 0.04 eV, and 47 formation energies by 0.08 (root mean squares; 3 and 6% of that gap). From each method's conduction edge, 27 two-electron levels of added O, and of N, F or Cl in an O's place, lay on average 0.60 eV higher in r²SCAN than in the RPA with G₀W₀'s edge, and 0.42 higher in HSE06 (20 and 14% of G₀W₀'s gap). DD-PBE0's and HISS's differed from the RPA's by 2 and 4% of it (root mean squares). No energy or level of this defect in an amorphous film was compared with a measurement, so those and their trends with composition are unchecked. In crystals, the enthalpies of making Zn₃N₂, GaN and InN from their metals' oxides and N₂, with O₂ given off, were compared with measured ones, at 298 K and with r²SCAN's harmonic modes. HSE06's were 8% too low (0.39 eV for each N; a root mean square), which misses our bar of 0.2 eV, DD-PBE0's 8%, r²SCAN's 6% and HISS's 3%. HSE06's changes between metals were off by 22% of the measured changes, within our bar of 50%. In crystalline ZnO, the (0/−1) level's depth under the conduction edge was compared with a measured optical threshold. HSE06's was 45% too shallow (0.95 eV), which misses our bar of 0.3 eV, r²SCAN's 72%, DD-PBE0's 30% and HISS's 27%, though a threshold can overstate a level's depth. There HSE06 puts most of the neutral form's hole on N, as is observed. The level's change between oxides is unchecked. HSE06's gap of amorphous InGaZnO₄ is 21% under measured ones, and DD-PBE0's and HISS's are 8 to 9% over."], "members": [{"member": "In:Ga:Zn = 5:1:3, cooled at 10 K/ps", "note": "Over 11 of 12 sites, with a standard error of about 0.09.", "r²SCAN": -0.41, "HSE06": -0.53, "DD-PBE0": -0.86, "HISS": -0.91, "HSE06, relaxed": -0.57}, {"member": "In:Ga:Zn = 5:1:6, cooled at 10 K/ps", "note": "Over 14 of 14 sites, with a standard error of about 0.08.", "r²SCAN": -0.31, "HSE06": -0.49, "DD-PBE0": -0.82, "HISS": -0.92, "HSE06, relaxed": -0.52}], "agreement": {"margin": 0.12, "all methods": {"on_each_member's_sign": {"agree": 2, "disagree": 0}, "on_each_pair's_order": {"agree": 0, "disagree": 0, "too_close_to_tell": 1}}, "HSE06 against r²SCAN": {"on_each_member's_sign": {"agree": 2, "disagree": 0}, "on_each_pair's_order": {"agree": 0, "disagree": 0, "too_close_to_tell": 1}, "mean_difference": -0.15, "mean_absolute_difference_as_percent_of_the_mean_size": 41.7, "mean_absolute_difference_in_changes_between_members_as_percent_of_their_mean_size": null}, "DD-PBE0 against r²SCAN": {"on_each_member's_sign": {"agree": 2, "disagree": 0}, "on_each_pair's_order": {"agree": 0, "disagree": 0, "too_close_to_tell": 1}, "mean_difference": -0.48, "mean_absolute_difference_as_percent_of_the_mean_size": 133.3, "mean_absolute_difference_in_changes_between_members_as_percent_of_their_mean_size": null}, "HISS against r²SCAN": {"on_each_member's_sign": {"agree": 2, "disagree": 0}, "on_each_pair's_order": {"agree": 0, "disagree": 0, "too_close_to_tell": 1}, "mean_difference": -0.555, "mean_absolute_difference_as_percent_of_the_mean_size": 154.2, "mean_absolute_difference_in_changes_between_members_as_percent_of_their_mean_size": null}, "HSE06, relaxed against r²SCAN": {"on_each_member's_sign": {"agree": 2, "disagree": 0}, "on_each_pair's_order": {"agree": 0, "disagree": 0, "too_close_to_tell": 1}, "mean_difference": -0.185, "mean_absolute_difference_as_percent_of_the_mean_size": 51.4, "mean_absolute_difference_in_changes_between_members_as_percent_of_their_mean_size": null}}}, {"quantity": "the mean over sites of the level (+1/0) from the conduction edge, in eV", "methods_and_checks": ["Plane-wave PAW DFT in our DFT code, in periodic amorphous cells of about 72 metal atoms that a learned potential quenched and r²SCAN relaxed. r²SCAN found the structures, and the hybrids are single points there. DD-PBE0 has 1/ε∞ of exact exchange, and HISS is a double range-separated hybrid. Each site is an O that was chosen at random, apart from its cell's others. \"HSE06, relaxed\" is no single point, but has each structure converged again in HSE06. At each charge DFT relaxed starting structures about the site. Where a first round of those gave a form of the wanted sort, with an even number of electrons, a learned potential proposed more. The lowest form of that sort was taken, which needn't be the lowest in the cell. Where hops were searched, it then settled, step by step, into any lower minimum that it reaches with its charge kept, either over less than 0.2 eV or, if that minimum is no hop away, by a way no higher than its lowest hop. The film wasn't annealed about it. At −1 it's the ion N³⁻ at the chosen O's site, or within 2.5 Å of it. At 0 that N has one hole, and at +1 it's bonded to a neighbouring O, wherever the two then lie. A lone N with two holes, or one that is bonded to several O, wasn't searched. A single hole counts as trapped if two atoms have at least 0.45 of its spin in r²SCAN, by Hirshfeld's moments. r²SCAN tends to spread a hole, and to distort the film too little about it. It may find none where a hybrid would, and the hybrids' single points may bind one too weakly. That, or a missed form, would make the correlation energy U too low. A formation energy has the Fermi level at the same method's conduction edge, counts N from ½N₂ and O from ½O₂ at rest, and has Kumagai and Oba's correction for a charge's images. A level (q/q′) is the Fermi level at which those charges' lowest forms tie. Unless they say otherwise, levels are counted from the same method's conduction edge in the perfect cell, with its atoms at rest, so a positive one is in the band. The valence edge is that cell's highest filled level, and a level under it means that the holes would rather be in the band. Two charges' forms may lie at different places, and what is calculated from both then includes the energy of that move. A site that has no such form, as one that traps nothing, has no value. Two sites that lead to one form count once. The methods share their sites, so they can agree on a difference that is only the sites' scatter. At 30 sites of ten such defects in three compositions, r²SCAN's search was repeated with up to twice the starts and other random shakes. Of their 55 forms, 51 kept their energy within 0.05 eV. The other four differed by 0.3 to 0.5 eV (20 to 35% of r²SCAN's mean gap), two each way, so a search can miss a lower form. In cells four times as large, relaxed again in r²SCAN at the lower cutoff and with no new search, 55 formation energies moved by 0.13 eV, and 39 levels by 0.12 (root mean squares; both about 9% of that gap). Those of charged added O, of two holes and of two trapped electrons moved by up to 0.5. At the same structures, 16 r²SCAN levels differed in VASP by 0.04 eV, and 47 formation energies by 0.08 (root mean squares; 3 and 6% of that gap). From each method's conduction edge, 27 two-electron levels of added O, and of N, F or Cl in an O's place, lay on average 0.60 eV higher in r²SCAN than in the RPA with G₀W₀'s edge, and 0.42 higher in HSE06 (20 and 14% of G₀W₀'s gap). DD-PBE0's and HISS's differed from the RPA's by 2 and 4% of it (root mean squares). No energy or level of this defect in an amorphous film was compared with a measurement, so those and their trends with composition are unchecked. In crystals, the enthalpies of making Zn₃N₂, GaN and InN from their metals' oxides and N₂, with O₂ given off, were compared with measured ones, at 298 K and with r²SCAN's harmonic modes. HSE06's were 8% too low (0.39 eV for each N; a root mean square), which misses our bar of 0.2 eV, DD-PBE0's 8%, r²SCAN's 6% and HISS's 3%. HSE06's changes between metals were off by 22% of the measured changes, within our bar of 50%. In crystalline ZnO, the (0/−1) level's depth under the conduction edge was compared with a measured optical threshold. HSE06's was 45% too shallow (0.95 eV), which misses our bar of 0.3 eV, r²SCAN's 72%, DD-PBE0's 30% and HISS's 27%, though a threshold can overstate a level's depth. There HSE06 puts most of the neutral form's hole on N, as is observed. The level's change between oxides is unchecked. HSE06's gap of amorphous InGaZnO₄ is 21% under measured ones, and DD-PBE0's and HISS's are 8 to 9% over."], "members": [{"member": "In:Ga:Zn = 5:1:3, cooled at 10 K/ps", "note": "Over 11 of 12 sites, with a standard error of about 0.12.", "r²SCAN": -0.55, "HSE06": -0.51, "DD-PBE0": -0.83, "HISS": -0.97, "HSE06, relaxed": -0.54}, {"member": "In:Ga:Zn = 5:1:6, cooled at 10 K/ps", "note": "Over 14 of 14 sites, with a standard error of about 0.12.", "r²SCAN": -0.44, "HSE06": -0.47, "DD-PBE0": -0.81, "HISS": -1.04, "HSE06, relaxed": -0.5}], "agreement": {"margin": 0.17, "all methods": {"on_each_member's_sign": {"agree": 2, "disagree": 0}, "on_each_pair's_order": {"agree": 0, "disagree": 0, "too_close_to_tell": 1}}, "HSE06 against r²SCAN": {"on_each_member's_sign": {"agree": 2, "disagree": 0}, "on_each_pair's_order": {"agree": 0, "disagree": 0, "too_close_to_tell": 1}, "mean_difference": 0.005, "mean_absolute_difference_as_percent_of_the_mean_size": 7.1, "mean_absolute_difference_in_changes_between_members_as_percent_of_their_mean_size": null}, "DD-PBE0 against r²SCAN": {"on_each_member's_sign": {"agree": 2, "disagree": 0}, "on_each_pair's_order": {"agree": 0, "disagree": 0, "too_close_to_tell": 1}, "mean_difference": -0.325, "mean_absolute_difference_as_percent_of_the_mean_size": 65.7, "mean_absolute_difference_in_changes_between_members_as_percent_of_their_mean_size": null}, "HISS against r²SCAN": {"on_each_member's_sign": {"agree": 2, "disagree": 0}, "on_each_pair's_order": {"agree": 0, "disagree": 0, "too_close_to_tell": 1}, "mean_difference": -0.51, "mean_absolute_difference_as_percent_of_the_mean_size": 103.0, "mean_absolute_difference_in_changes_between_members_as_percent_of_their_mean_size": null}, "HSE06, relaxed against r²SCAN": {"on_each_member's_sign": {"agree": 2, "disagree": 0}, "on_each_pair's_order": {"agree": 0, "disagree": 0, "too_close_to_tell": 1}, "mean_difference": -0.025, "mean_absolute_difference_as_percent_of_the_mean_size": 7.1, "mean_absolute_difference_in_changes_between_members_as_percent_of_their_mean_size": null}}}, {"quantity": "the mean over sites of the level (0/−1) from the conduction edge, in eV", "methods_and_checks": ["Plane-wave PAW DFT in our DFT code, in periodic amorphous cells of about 72 metal atoms that a learned potential quenched and r²SCAN relaxed. r²SCAN found the structures, and the hybrids are single points there. DD-PBE0 has 1/ε∞ of exact exchange, and HISS is a double range-separated hybrid. Each site is an O that was chosen at random, apart from its cell's others. \"HSE06, relaxed\" is no single point, but has each structure converged again in HSE06. At each charge DFT relaxed starting structures about the site. Where a first round of those gave a form of the wanted sort, with an even number of electrons, a learned potential proposed more. The lowest form of that sort was taken, which needn't be the lowest in the cell. Where hops were searched, it then settled, step by step, into any lower minimum that it reaches with its charge kept, either over less than 0.2 eV or, if that minimum is no hop away, by a way no higher than its lowest hop. The film wasn't annealed about it. At −1 it's the ion N³⁻ at the chosen O's site, or within 2.5 Å of it. At 0 that N has one hole, and at +1 it's bonded to a neighbouring O, wherever the two then lie. A lone N with two holes, or one that is bonded to several O, wasn't searched. A single hole counts as trapped if two atoms have at least 0.45 of its spin in r²SCAN, by Hirshfeld's moments. r²SCAN tends to spread a hole, and to distort the film too little about it. It may find none where a hybrid would, and the hybrids' single points may bind one too weakly. That, or a missed form, would make the correlation energy U too low. A formation energy has the Fermi level at the same method's conduction edge, counts N from ½N₂ and O from ½O₂ at rest, and has Kumagai and Oba's correction for a charge's images. A level (q/q′) is the Fermi level at which those charges' lowest forms tie. Unless they say otherwise, levels are counted from the same method's conduction edge in the perfect cell, with its atoms at rest, so a positive one is in the band. The valence edge is that cell's highest filled level, and a level under it means that the holes would rather be in the band. Two charges' forms may lie at different places, and what is calculated from both then includes the energy of that move. A site that has no such form, as one that traps nothing, has no value. Two sites that lead to one form count once. The methods share their sites, so they can agree on a difference that is only the sites' scatter. At 30 sites of ten such defects in three compositions, r²SCAN's search was repeated with up to twice the starts and other random shakes. Of their 55 forms, 51 kept their energy within 0.05 eV. The other four differed by 0.3 to 0.5 eV (20 to 35% of r²SCAN's mean gap), two each way, so a search can miss a lower form. In cells four times as large, relaxed again in r²SCAN at the lower cutoff and with no new search, 55 formation energies moved by 0.13 eV, and 39 levels by 0.12 (root mean squares; both about 9% of that gap). Those of charged added O, of two holes and of two trapped electrons moved by up to 0.5. At the same structures, 16 r²SCAN levels differed in VASP by 0.04 eV, and 47 formation energies by 0.08 (root mean squares; 3 and 6% of that gap). From each method's conduction edge, 27 two-electron levels of added O, and of N, F or Cl in an O's place, lay on average 0.60 eV higher in r²SCAN than in the RPA with G₀W₀'s edge, and 0.42 higher in HSE06 (20 and 14% of G₀W₀'s gap). DD-PBE0's and HISS's differed from the RPA's by 2 and 4% of it (root mean squares). No energy or level of this defect in an amorphous film was compared with a measurement, so those and their trends with composition are unchecked. In crystals, the enthalpies of making Zn₃N₂, GaN and InN from their metals' oxides and N₂, with O₂ given off, were compared with measured ones, at 298 K and with r²SCAN's harmonic modes. HSE06's were 8% too low (0.39 eV for each N; a root mean square), which misses our bar of 0.2 eV, DD-PBE0's 8%, r²SCAN's 6% and HISS's 3%. HSE06's changes between metals were off by 22% of the measured changes, within our bar of 50%. In crystalline ZnO, the (0/−1) level's depth under the conduction edge was compared with a measured optical threshold. HSE06's was 45% too shallow (0.95 eV), which misses our bar of 0.3 eV, r²SCAN's 72%, DD-PBE0's 30% and HISS's 27%, though a threshold can overstate a level's depth. There HSE06 puts most of the neutral form's hole on N, as is observed. The level's change between oxides is unchecked. HSE06's gap of amorphous InGaZnO₄ is 21% under measured ones, and DD-PBE0's and HISS's are 8 to 9% over."], "members": [{"member": "In:Ga:Zn = 5:1:3, cooled at 10 K/ps", "note": "Over 10 of 12 sites, with a standard error of about 0.15.", "r²SCAN": -0.25, "HSE06": -0.55, "DD-PBE0": -0.86, "HISS": -0.83, "HSE06, relaxed": -0.58}, {"member": "In:Ga:Zn = 5:1:6, cooled at 10 K/ps", "note": "Over 14 of 14 sites, with a standard error of about 0.10.", "r²SCAN": -0.19, "HSE06": -0.51, "DD-PBE0": -0.83, "HISS": -0.8, "HSE06, relaxed": -0.54}], "agreement": {"margin": 0.22, "all methods": {"on_each_member's_sign": {"agree": 1, "disagree": 0, "too_close_to_tell": 1}, "on_each_pair's_order": {"agree": 0, "disagree": 0, "too_close_to_tell": 1}}, "HSE06 against r²SCAN": {"on_each_member's_sign": {"agree": 1, "disagree": 0, "too_close_to_tell": 1}, "on_each_pair's_order": {"agree": 0, "disagree": 0, "too_close_to_tell": 1}, "mean_difference": -0.31, "mean_absolute_difference_as_percent_of_the_mean_size": null, "mean_absolute_difference_in_changes_between_members_as_percent_of_their_mean_size": null}, "DD-PBE0 against r²SCAN": {"on_each_member's_sign": {"agree": 1, "disagree": 0, "too_close_to_tell": 1}, "on_each_pair's_order": {"agree": 0, "disagree": 0, "too_close_to_tell": 1}, "mean_difference": -0.625, "mean_absolute_difference_as_percent_of_the_mean_size": null, "mean_absolute_difference_in_changes_between_members_as_percent_of_their_mean_size": null}, "HISS against r²SCAN": {"on_each_member's_sign": {"agree": 1, "disagree": 0, "too_close_to_tell": 1}, "on_each_pair's_order": {"agree": 0, "disagree": 0, "too_close_to_tell": 1}, "mean_difference": -0.595, "mean_absolute_difference_as_percent_of_the_mean_size": null, "mean_absolute_difference_in_changes_between_members_as_percent_of_their_mean_size": null}, "HSE06, relaxed against r²SCAN": {"on_each_member's_sign": {"agree": 1, "disagree": 0, "too_close_to_tell": 1}, "on_each_pair's_order": {"agree": 0, "disagree": 0, "too_close_to_tell": 1}, "mean_difference": -0.34, "mean_absolute_difference_as_percent_of_the_mean_size": null, "mean_absolute_difference_in_changes_between_members_as_percent_of_their_mean_size": null}}}, {"quantity": "the mean over sites of the level (+1/−1) over the valence edge, in eV", "methods_and_checks": ["Plane-wave PAW DFT in our DFT code, in periodic amorphous cells of about 72 metal atoms that a learned potential quenched and r²SCAN relaxed. r²SCAN found the structures, and the hybrids are single points there. DD-PBE0 has 1/ε∞ of exact exchange, and HISS is a double range-separated hybrid. Each site is an O that was chosen at random, apart from its cell's others. \"HSE06, relaxed\" is no single point, but has each structure converged again in HSE06. At each charge DFT relaxed starting structures about the site. Where a first round of those gave a form of the wanted sort, with an even number of electrons, a learned potential proposed more. The lowest form of that sort was taken, which needn't be the lowest in the cell. Where hops were searched, it then settled, step by step, into any lower minimum that it reaches with its charge kept, either over less than 0.2 eV or, if that minimum is no hop away, by a way no higher than its lowest hop. The film wasn't annealed about it. At −1 it's the ion N³⁻ at the chosen O's site, or within 2.5 Å of it. At 0 that N has one hole, and at +1 it's bonded to a neighbouring O, wherever the two then lie. A lone N with two holes, or one that is bonded to several O, wasn't searched. A single hole counts as trapped if two atoms have at least 0.45 of its spin in r²SCAN, by Hirshfeld's moments. r²SCAN tends to spread a hole, and to distort the film too little about it. It may find none where a hybrid would, and the hybrids' single points may bind one too weakly. That, or a missed form, would make the correlation energy U too low. A formation energy has the Fermi level at the same method's conduction edge, counts N from ½N₂ and O from ½O₂ at rest, and has Kumagai and Oba's correction for a charge's images. A level (q/q′) is the Fermi level at which those charges' lowest forms tie. Unless they say otherwise, levels are counted from the same method's conduction edge in the perfect cell, with its atoms at rest, so a positive one is in the band. The valence edge is that cell's highest filled level, and a level under it means that the holes would rather be in the band. Two charges' forms may lie at different places, and what is calculated from both then includes the energy of that move. A site that has no such form, as one that traps nothing, has no value. Two sites that lead to one form count once. The methods share their sites, so they can agree on a difference that is only the sites' scatter. At 30 sites of ten such defects in three compositions, r²SCAN's search was repeated with up to twice the starts and other random shakes. Of their 55 forms, 51 kept their energy within 0.05 eV. The other four differed by 0.3 to 0.5 eV (20 to 35% of r²SCAN's mean gap), two each way, so a search can miss a lower form. In cells four times as large, relaxed again in r²SCAN at the lower cutoff and with no new search, 55 formation energies moved by 0.13 eV, and 39 levels by 0.12 (root mean squares; both about 9% of that gap). Those of charged added O, of two holes and of two trapped electrons moved by up to 0.5. At the same structures, 16 r²SCAN levels differed in VASP by 0.04 eV, and 47 formation energies by 0.08 (root mean squares; 3 and 6% of that gap). From each method's conduction edge, 27 two-electron levels of added O, and of N, F or Cl in an O's place, lay on average 0.60 eV higher in r²SCAN than in the RPA with G₀W₀'s edge, and 0.42 higher in HSE06 (20 and 14% of G₀W₀'s gap). DD-PBE0's and HISS's differed from the RPA's by 2 and 4% of it (root mean squares). No energy or level of this defect in an amorphous film was compared with a measurement, so those and their trends with composition are unchecked. In crystals, the enthalpies of making Zn₃N₂, GaN and InN from their metals' oxides and N₂, with O₂ given off, were compared with measured ones, at 298 K and with r²SCAN's harmonic modes. HSE06's were 8% too low (0.39 eV for each N; a root mean square), which misses our bar of 0.2 eV, DD-PBE0's 8%, r²SCAN's 6% and HISS's 3%. HSE06's changes between metals were off by 22% of the measured changes, within our bar of 50%. In crystalline ZnO, the (0/−1) level's depth under the conduction edge was compared with a measured optical threshold. HSE06's was 45% too shallow (0.95 eV), which misses our bar of 0.3 eV, r²SCAN's 72%, DD-PBE0's 30% and HISS's 27%, though a threshold can overstate a level's depth. There HSE06 puts most of the neutral form's hole on N, as is observed. The level's change between oxides is unchecked. HSE06's gap of amorphous InGaZnO₄ is 21% under measured ones, and DD-PBE0's and HISS's are 8 to 9% over."], "members": [{"member": "In:Ga:Zn = 5:1:3, cooled at 10 K/ps", "note": "Over 11 of 12 sites, with a standard error of about 0.07.", "r²SCAN": 0.64, "HSE06": 1.57, "DD-PBE0": 1.99, "HISS": 2.11, "HSE06, relaxed": 1.59}, {"member": "In:Ga:Zn = 5:1:6, cooled at 10 K/ps", "note": "Over 14 of 14 sites, with a standard error of about 0.08.", "r²SCAN": 0.75, "HSE06": 1.66, "DD-PBE0": 2.08, "HISS": 2.12, "HSE06, relaxed": 1.69}], "agreement": {"margin": 0.12, "all methods": {"on_each_member's_sign": {"agree": 2, "disagree": 0}, "on_each_pair's_order": {"agree": 0, "disagree": 0, "too_close_to_tell": 1}}, "HSE06 against r²SCAN": {"on_each_member's_sign": {"agree": 2, "disagree": 0}, "on_each_pair's_order": {"agree": 0, "disagree": 0, "too_close_to_tell": 1}, "mean_difference": 0.92, "mean_absolute_difference_as_percent_of_the_mean_size": 132.4, "mean_absolute_difference_in_changes_between_members_as_percent_of_their_mean_size": null}, "DD-PBE0 against r²SCAN": {"on_each_member's_sign": {"agree": 2, "disagree": 0}, "on_each_pair's_order": {"agree": 0, "disagree": 0, "too_close_to_tell": 1}, "mean_difference": 1.34, "mean_absolute_difference_as_percent_of_the_mean_size": 192.8, "mean_absolute_difference_in_changes_between_members_as_percent_of_their_mean_size": null}, "HISS against r²SCAN": {"on_each_member's_sign": {"agree": 2, "disagree": 0}, "on_each_pair's_order": {"agree": 0, "disagree": 0, "too_close_to_tell": 1}, "mean_difference": 1.42, "mean_absolute_difference_as_percent_of_the_mean_size": 204.3, "mean_absolute_difference_in_changes_between_members_as_percent_of_their_mean_size": null}, "HSE06, relaxed against r²SCAN": {"on_each_member's_sign": {"agree": 2, "disagree": 0}, "on_each_pair's_order": {"agree": 0, "disagree": 0, "too_close_to_tell": 1}, "mean_difference": 0.945, "mean_absolute_difference_as_percent_of_the_mean_size": 136.0, "mean_absolute_difference_in_changes_between_members_as_percent_of_their_mean_size": null}}}, {"quantity": "the mean over sites of the level (+1/0) over the valence edge, in eV", "methods_and_checks": ["Plane-wave PAW DFT in our DFT code, in periodic amorphous cells of about 72 metal atoms that a learned potential quenched and r²SCAN relaxed. r²SCAN found the structures, and the hybrids are single points there. DD-PBE0 has 1/ε∞ of exact exchange, and HISS is a double range-separated hybrid. Each site is an O that was chosen at random, apart from its cell's others. \"HSE06, relaxed\" is no single point, but has each structure converged again in HSE06. At each charge DFT relaxed starting structures about the site. Where a first round of those gave a form of the wanted sort, with an even number of electrons, a learned potential proposed more. The lowest form of that sort was taken, which needn't be the lowest in the cell. Where hops were searched, it then settled, step by step, into any lower minimum that it reaches with its charge kept, either over less than 0.2 eV or, if that minimum is no hop away, by a way no higher than its lowest hop. The film wasn't annealed about it. At −1 it's the ion N³⁻ at the chosen O's site, or within 2.5 Å of it. At 0 that N has one hole, and at +1 it's bonded to a neighbouring O, wherever the two then lie. A lone N with two holes, or one that is bonded to several O, wasn't searched. A single hole counts as trapped if two atoms have at least 0.45 of its spin in r²SCAN, by Hirshfeld's moments. r²SCAN tends to spread a hole, and to distort the film too little about it. It may find none where a hybrid would, and the hybrids' single points may bind one too weakly. That, or a missed form, would make the correlation energy U too low. A formation energy has the Fermi level at the same method's conduction edge, counts N from ½N₂ and O from ½O₂ at rest, and has Kumagai and Oba's correction for a charge's images. A level (q/q′) is the Fermi level at which those charges' lowest forms tie. Unless they say otherwise, levels are counted from the same method's conduction edge in the perfect cell, with its atoms at rest, so a positive one is in the band. The valence edge is that cell's highest filled level, and a level under it means that the holes would rather be in the band. Two charges' forms may lie at different places, and what is calculated from both then includes the energy of that move. A site that has no such form, as one that traps nothing, has no value. Two sites that lead to one form count once. The methods share their sites, so they can agree on a difference that is only the sites' scatter. At 30 sites of ten such defects in three compositions, r²SCAN's search was repeated with up to twice the starts and other random shakes. Of their 55 forms, 51 kept their energy within 0.05 eV. The other four differed by 0.3 to 0.5 eV (20 to 35% of r²SCAN's mean gap), two each way, so a search can miss a lower form. In cells four times as large, relaxed again in r²SCAN at the lower cutoff and with no new search, 55 formation energies moved by 0.13 eV, and 39 levels by 0.12 (root mean squares; both about 9% of that gap). Those of charged added O, of two holes and of two trapped electrons moved by up to 0.5. At the same structures, 16 r²SCAN levels differed in VASP by 0.04 eV, and 47 formation energies by 0.08 (root mean squares; 3 and 6% of that gap). From each method's conduction edge, 27 two-electron levels of added O, and of N, F or Cl in an O's place, lay on average 0.60 eV higher in r²SCAN than in the RPA with G₀W₀'s edge, and 0.42 higher in HSE06 (20 and 14% of G₀W₀'s gap). DD-PBE0's and HISS's differed from the RPA's by 2 and 4% of it (root mean squares). No energy or level of this defect in an amorphous film was compared with a measurement, so those and their trends with composition are unchecked. In crystals, the enthalpies of making Zn₃N₂, GaN and InN from their metals' oxides and N₂, with O₂ given off, were compared with measured ones, at 298 K and with r²SCAN's harmonic modes. HSE06's were 8% too low (0.39 eV for each N; a root mean square), which misses our bar of 0.2 eV, DD-PBE0's 8%, r²SCAN's 6% and HISS's 3%. HSE06's changes between metals were off by 22% of the measured changes, within our bar of 50%. In crystalline ZnO, the (0/−1) level's depth under the conduction edge was compared with a measured optical threshold. HSE06's was 45% too shallow (0.95 eV), which misses our bar of 0.3 eV, r²SCAN's 72%, DD-PBE0's 30% and HISS's 27%, though a threshold can overstate a level's depth. There HSE06 puts most of the neutral form's hole on N, as is observed. The level's change between oxides is unchecked. HSE06's gap of amorphous InGaZnO₄ is 21% under measured ones, and DD-PBE0's and HISS's are 8 to 9% over."], "members": [{"member": "In:Ga:Zn = 5:1:3, cooled at 10 K/ps", "note": "Over 11 of 12 sites, with a standard error of about 0.10.", "r²SCAN": 0.5, "HSE06": 1.6, "DD-PBE0": 2.01, "HISS": 2.05, "HSE06, relaxed": 1.61}, {"member": "In:Ga:Zn = 5:1:6, cooled at 10 K/ps", "note": "Over 14 of 14 sites, with a standard error of about 0.12.", "r²SCAN": 0.62, "HSE06": 1.68, "DD-PBE0": 2.09, "HISS": 2.0, "HSE06, relaxed": 1.71}], "agreement": {"margin": 0.17, "all methods": {"on_each_member's_sign": {"agree": 2, "disagree": 0}, "on_each_pair's_order": {"agree": 0, "disagree": 0, "too_close_to_tell": 1}}, "HSE06 against r²SCAN": {"on_each_member's_sign": {"agree": 2, "disagree": 0}, "on_each_pair's_order": {"agree": 0, "disagree": 0, "too_close_to_tell": 1}, "mean_difference": 1.08, "mean_absolute_difference_as_percent_of_the_mean_size": 192.9, "mean_absolute_difference_in_changes_between_members_as_percent_of_their_mean_size": null}, "DD-PBE0 against r²SCAN": {"on_each_member's_sign": {"agree": 2, "disagree": 0}, "on_each_pair's_order": {"agree": 0, "disagree": 0, "too_close_to_tell": 1}, "mean_difference": 1.49, "mean_absolute_difference_as_percent_of_the_mean_size": 266.1, "mean_absolute_difference_in_changes_between_members_as_percent_of_their_mean_size": null}, "HISS against r²SCAN": {"on_each_member's_sign": {"agree": 2, "disagree": 0}, "on_each_pair's_order": {"agree": 0, "disagree": 0, "too_close_to_tell": 1}, "mean_difference": 1.46, "mean_absolute_difference_as_percent_of_the_mean_size": 261.6, "mean_absolute_difference_in_changes_between_members_as_percent_of_their_mean_size": null}, "HSE06, relaxed against r²SCAN": {"on_each_member's_sign": {"agree": 2, "disagree": 0}, "on_each_pair's_order": {"agree": 0, "disagree": 0, "too_close_to_tell": 1}, "mean_difference": 1.1, "mean_absolute_difference_as_percent_of_the_mean_size": 196.4, "mean_absolute_difference_in_changes_between_members_as_percent_of_their_mean_size": null}}}, {"quantity": "the mean over sites of the level (0/−1) over the valence edge, in eV", "methods_and_checks": ["Plane-wave PAW DFT in our DFT code, in periodic amorphous cells of about 72 metal atoms that a learned potential quenched and r²SCAN relaxed. r²SCAN found the structures, and the hybrids are single points there. DD-PBE0 has 1/ε∞ of exact exchange, and HISS is a double range-separated hybrid. Each site is an O that was chosen at random, apart from its cell's others. \"HSE06, relaxed\" is no single point, but has each structure converged again in HSE06. At each charge DFT relaxed starting structures about the site. Where a first round of those gave a form of the wanted sort, with an even number of electrons, a learned potential proposed more. The lowest form of that sort was taken, which needn't be the lowest in the cell. Where hops were searched, it then settled, step by step, into any lower minimum that it reaches with its charge kept, either over less than 0.2 eV or, if that minimum is no hop away, by a way no higher than its lowest hop. The film wasn't annealed about it. At −1 it's the ion N³⁻ at the chosen O's site, or within 2.5 Å of it. At 0 that N has one hole, and at +1 it's bonded to a neighbouring O, wherever the two then lie. A lone N with two holes, or one that is bonded to several O, wasn't searched. A single hole counts as trapped if two atoms have at least 0.45 of its spin in r²SCAN, by Hirshfeld's moments. r²SCAN tends to spread a hole, and to distort the film too little about it. It may find none where a hybrid would, and the hybrids' single points may bind one too weakly. That, or a missed form, would make the correlation energy U too low. A formation energy has the Fermi level at the same method's conduction edge, counts N from ½N₂ and O from ½O₂ at rest, and has Kumagai and Oba's correction for a charge's images. A level (q/q′) is the Fermi level at which those charges' lowest forms tie. Unless they say otherwise, levels are counted from the same method's conduction edge in the perfect cell, with its atoms at rest, so a positive one is in the band. The valence edge is that cell's highest filled level, and a level under it means that the holes would rather be in the band. Two charges' forms may lie at different places, and what is calculated from both then includes the energy of that move. A site that has no such form, as one that traps nothing, has no value. Two sites that lead to one form count once. The methods share their sites, so they can agree on a difference that is only the sites' scatter. At 30 sites of ten such defects in three compositions, r²SCAN's search was repeated with up to twice the starts and other random shakes. Of their 55 forms, 51 kept their energy within 0.05 eV. The other four differed by 0.3 to 0.5 eV (20 to 35% of r²SCAN's mean gap), two each way, so a search can miss a lower form. In cells four times as large, relaxed again in r²SCAN at the lower cutoff and with no new search, 55 formation energies moved by 0.13 eV, and 39 levels by 0.12 (root mean squares; both about 9% of that gap). Those of charged added O, of two holes and of two trapped electrons moved by up to 0.5. At the same structures, 16 r²SCAN levels differed in VASP by 0.04 eV, and 47 formation energies by 0.08 (root mean squares; 3 and 6% of that gap). From each method's conduction edge, 27 two-electron levels of added O, and of N, F or Cl in an O's place, lay on average 0.60 eV higher in r²SCAN than in the RPA with G₀W₀'s edge, and 0.42 higher in HSE06 (20 and 14% of G₀W₀'s gap). DD-PBE0's and HISS's differed from the RPA's by 2 and 4% of it (root mean squares). No energy or level of this defect in an amorphous film was compared with a measurement, so those and their trends with composition are unchecked. In crystals, the enthalpies of making Zn₃N₂, GaN and InN from their metals' oxides and N₂, with O₂ given off, were compared with measured ones, at 298 K and with r²SCAN's harmonic modes. HSE06's were 8% too low (0.39 eV for each N; a root mean square), which misses our bar of 0.2 eV, DD-PBE0's 8%, r²SCAN's 6% and HISS's 3%. HSE06's changes between metals were off by 22% of the measured changes, within our bar of 50%. In crystalline ZnO, the (0/−1) level's depth under the conduction edge was compared with a measured optical threshold. HSE06's was 45% too shallow (0.95 eV), which misses our bar of 0.3 eV, r²SCAN's 72%, DD-PBE0's 30% and HISS's 27%, though a threshold can overstate a level's depth. There HSE06 puts most of the neutral form's hole on N, as is observed. The level's change between oxides is unchecked. HSE06's gap of amorphous InGaZnO₄ is 21% under measured ones, and DD-PBE0's and HISS's are 8 to 9% over."], "members": [{"member": "In:Ga:Zn = 5:1:3, cooled at 10 K/ps", "note": "Over 10 of 12 sites, with a standard error of about 0.15.", "r²SCAN": 0.8, "HSE06": 1.56, "DD-PBE0": 1.98, "HISS": 2.18, "HSE06, relaxed": 1.58}, {"member": "In:Ga:Zn = 5:1:6, cooled at 10 K/ps", "note": "Over 14 of 14 sites, with a standard error of about 0.10.", "r²SCAN": 0.87, "HSE06": 1.64, "DD-PBE0": 2.07, "HISS": 2.24, "HSE06, relaxed": 1.67}], "agreement": {"margin": 0.22, "all methods": {"on_each_member's_sign": {"agree": 2, "disagree": 0}, "on_each_pair's_order": {"agree": 0, "disagree": 0, "too_close_to_tell": 1}}, "HSE06 against r²SCAN": {"on_each_member's_sign": {"agree": 2, "disagree": 0}, "on_each_pair's_order": {"agree": 0, "disagree": 0, "too_close_to_tell": 1}, "mean_difference": 0.765, "mean_absolute_difference_as_percent_of_the_mean_size": 91.6, "mean_absolute_difference_in_changes_between_members_as_percent_of_their_mean_size": null}, "DD-PBE0 against r²SCAN": {"on_each_member's_sign": {"agree": 2, "disagree": 0}, "on_each_pair's_order": {"agree": 0, "disagree": 0, "too_close_to_tell": 1}, "mean_difference": 1.19, "mean_absolute_difference_as_percent_of_the_mean_size": 142.5, "mean_absolute_difference_in_changes_between_members_as_percent_of_their_mean_size": null}, "HISS against r²SCAN": {"on_each_member's_sign": {"agree": 2, "disagree": 0}, "on_each_pair's_order": {"agree": 0, "disagree": 0, "too_close_to_tell": 1}, "mean_difference": 1.38, "mean_absolute_difference_as_percent_of_the_mean_size": 164.7, "mean_absolute_difference_in_changes_between_members_as_percent_of_their_mean_size": null}, "HSE06, relaxed against r²SCAN": {"on_each_member's_sign": {"agree": 2, "disagree": 0}, "on_each_pair's_order": {"agree": 0, "disagree": 0, "too_close_to_tell": 1}, "mean_difference": 0.79, "mean_absolute_difference_as_percent_of_the_mean_size": 94.6, "mean_absolute_difference_in_changes_between_members_as_percent_of_their_mean_size": null}}}, {"quantity": "the mean over sites of the correlation energy U, which is the second electron's level less the first's, in eV", "methods_and_checks": ["Plane-wave PAW DFT in our DFT code, in periodic amorphous cells of about 72 metal atoms that a learned potential quenched and r²SCAN relaxed. r²SCAN found the structures, and the hybrids are single points there. DD-PBE0 has 1/ε∞ of exact exchange, and HISS is a double range-separated hybrid. Each site is an O that was chosen at random, apart from its cell's others. \"HSE06, relaxed\" is no single point, but has each structure converged again in HSE06. At each charge DFT relaxed starting structures about the site. Where a first round of those gave a form of the wanted sort, with an even number of electrons, a learned potential proposed more. The lowest form of that sort was taken, which needn't be the lowest in the cell. Where hops were searched, it then settled, step by step, into any lower minimum that it reaches with its charge kept, either over less than 0.2 eV or, if that minimum is no hop away, by a way no higher than its lowest hop. The film wasn't annealed about it. At −1 it's the ion N³⁻ at the chosen O's site, or within 2.5 Å of it. At 0 that N has one hole, and at +1 it's bonded to a neighbouring O, wherever the two then lie. A lone N with two holes, or one that is bonded to several O, wasn't searched. A single hole counts as trapped if two atoms have at least 0.45 of its spin in r²SCAN, by Hirshfeld's moments. r²SCAN tends to spread a hole, and to distort the film too little about it. It may find none where a hybrid would, and the hybrids' single points may bind one too weakly. That, or a missed form, would make the correlation energy U too low. A formation energy has the Fermi level at the same method's conduction edge, counts N from ½N₂ and O from ½O₂ at rest, and has Kumagai and Oba's correction for a charge's images. A level (q/q′) is the Fermi level at which those charges' lowest forms tie. Unless they say otherwise, levels are counted from the same method's conduction edge in the perfect cell, with its atoms at rest, so a positive one is in the band. The valence edge is that cell's highest filled level, and a level under it means that the holes would rather be in the band. Two charges' forms may lie at different places, and what is calculated from both then includes the energy of that move. A site that has no such form, as one that traps nothing, has no value. Two sites that lead to one form count once. The methods share their sites, so they can agree on a difference that is only the sites' scatter. At 30 sites of ten such defects in three compositions, r²SCAN's search was repeated with up to twice the starts and other random shakes. Of their 55 forms, 51 kept their energy within 0.05 eV. The other four differed by 0.3 to 0.5 eV (20 to 35% of r²SCAN's mean gap), two each way, so a search can miss a lower form. In cells four times as large, relaxed again in r²SCAN at the lower cutoff and with no new search, 55 formation energies moved by 0.13 eV, and 39 levels by 0.12 (root mean squares; both about 9% of that gap). Those of charged added O, of two holes and of two trapped electrons moved by up to 0.5. At the same structures, 16 r²SCAN levels differed in VASP by 0.04 eV, and 47 formation energies by 0.08 (root mean squares; 3 and 6% of that gap). From each method's conduction edge, 27 two-electron levels of added O, and of N, F or Cl in an O's place, lay on average 0.60 eV higher in r²SCAN than in the RPA with G₀W₀'s edge, and 0.42 higher in HSE06 (20 and 14% of G₀W₀'s gap). DD-PBE0's and HISS's differed from the RPA's by 2 and 4% of it (root mean squares). No energy or level of this defect in an amorphous film was compared with a measurement, so those and their trends with composition are unchecked. In crystals, the enthalpies of making Zn₃N₂, GaN and InN from their metals' oxides and N₂, with O₂ given off, were compared with measured ones, at 298 K and with r²SCAN's harmonic modes. HSE06's were 8% too low (0.39 eV for each N; a root mean square), which misses our bar of 0.2 eV, DD-PBE0's 8%, r²SCAN's 6% and HISS's 3%. HSE06's changes between metals were off by 22% of the measured changes, within our bar of 50%. In crystalline ZnO, the (0/−1) level's depth under the conduction edge was compared with a measured optical threshold. HSE06's was 45% too shallow (0.95 eV), which misses our bar of 0.3 eV, r²SCAN's 72%, DD-PBE0's 30% and HISS's 27%, though a threshold can overstate a level's depth. There HSE06 puts most of the neutral form's hole on N, as is observed. The level's change between oxides is unchecked. HSE06's gap of amorphous InGaZnO₄ is 21% under measured ones, and DD-PBE0's and HISS's are 8 to 9% over."], "members": [{"member": "In:Ga:Zn = 5:1:3, cooled at 10 K/ps", "note": "Over 10 of 12 sites, with a standard error of about 0.22.", "r²SCAN": 0.31, "HSE06": -0.03, "DD-PBE0": -0.02, "HISS": 0.13, "HSE06, relaxed": -0.03}, {"member": "In:Ga:Zn = 5:1:6, cooled at 10 K/ps", "note": "Over 14 of 14 sites, with a standard error of about 0.14.", "r²SCAN": 0.25, "HSE06": -0.04, "DD-PBE0": -0.02, "HISS": 0.24, "HSE06, relaxed": -0.04}], "agreement": {"margin": 0.31, "all methods": {"on_each_member's_sign": {"agree": 0, "disagree": 0, "too_close_to_tell": 2}, "on_each_pair's_order": {"agree": 0, "disagree": 0, "too_close_to_tell": 1}}, "HSE06 against r²SCAN": {"on_each_member's_sign": {"agree": 0, "disagree": 0, "too_close_to_tell": 2}, "on_each_pair's_order": {"agree": 0, "disagree": 0, "too_close_to_tell": 1}, "mean_difference": -0.315, "mean_absolute_difference_as_percent_of_the_mean_size": null, "mean_absolute_difference_in_changes_between_members_as_percent_of_their_mean_size": null}, "DD-PBE0 against r²SCAN": {"on_each_member's_sign": {"agree": 0, "disagree": 0, "too_close_to_tell": 2}, "on_each_pair's_order": {"agree": 0, "disagree": 0, "too_close_to_tell": 1}, "mean_difference": -0.3, "mean_absolute_difference_as_percent_of_the_mean_size": null, "mean_absolute_difference_in_changes_between_members_as_percent_of_their_mean_size": null}, "HISS against r²SCAN": {"on_each_member's_sign": {"agree": 0, "disagree": 0, "too_close_to_tell": 2}, "on_each_pair's_order": {"agree": 0, "disagree": 0, "too_close_to_tell": 1}, "mean_difference": -0.095, "mean_absolute_difference_as_percent_of_the_mean_size": null, "mean_absolute_difference_in_changes_between_members_as_percent_of_their_mean_size": null}, "HSE06, relaxed against r²SCAN": {"on_each_member's_sign": {"agree": 0, "disagree": 0, "too_close_to_tell": 2}, "on_each_pair's_order": {"agree": 0, "disagree": 0, "too_close_to_tell": 1}, "mean_difference": -0.315, "mean_absolute_difference_as_percent_of_the_mean_size": null, "mean_absolute_difference_in_changes_between_members_as_percent_of_their_mean_size": null}}}, {"quantity": "the mean over sites of the formation energy at charge +1, in eV", "methods_and_checks": ["Plane-wave PAW DFT in our DFT code, in periodic amorphous cells of about 72 metal atoms that a learned potential quenched and r²SCAN relaxed. r²SCAN found the structures, and the hybrids are single points there. DD-PBE0 has 1/ε∞ of exact exchange, and HISS is a double range-separated hybrid. Each site is an O that was chosen at random, apart from its cell's others. \"HSE06, relaxed\" is no single point, but has each structure converged again in HSE06. At each charge DFT relaxed starting structures about the site. Where a first round of those gave a form of the wanted sort, with an even number of electrons, a learned potential proposed more. The lowest form of that sort was taken, which needn't be the lowest in the cell. Where hops were searched, it then settled, step by step, into any lower minimum that it reaches with its charge kept, either over less than 0.2 eV or, if that minimum is no hop away, by a way no higher than its lowest hop. The film wasn't annealed about it. At −1 it's the ion N³⁻ at the chosen O's site, or within 2.5 Å of it. At 0 that N has one hole, and at +1 it's bonded to a neighbouring O, wherever the two then lie. A lone N with two holes, or one that is bonded to several O, wasn't searched. A single hole counts as trapped if two atoms have at least 0.45 of its spin in r²SCAN, by Hirshfeld's moments. r²SCAN tends to spread a hole, and to distort the film too little about it. It may find none where a hybrid would, and the hybrids' single points may bind one too weakly. That, or a missed form, would make the correlation energy U too low. A formation energy has the Fermi level at the same method's conduction edge, counts N from ½N₂ and O from ½O₂ at rest, and has Kumagai and Oba's correction for a charge's images. A level (q/q′) is the Fermi level at which those charges' lowest forms tie. Unless they say otherwise, levels are counted from the same method's conduction edge in the perfect cell, with its atoms at rest, so a positive one is in the band. The valence edge is that cell's highest filled level, and a level under it means that the holes would rather be in the band. Two charges' forms may lie at different places, and what is calculated from both then includes the energy of that move. A site that has no such form, as one that traps nothing, has no value. Two sites that lead to one form count once. The methods share their sites, so they can agree on a difference that is only the sites' scatter. At 30 sites of ten such defects in three compositions, r²SCAN's search was repeated with up to twice the starts and other random shakes. Of their 55 forms, 51 kept their energy within 0.05 eV. The other four differed by 0.3 to 0.5 eV (20 to 35% of r²SCAN's mean gap), two each way, so a search can miss a lower form. In cells four times as large, relaxed again in r²SCAN at the lower cutoff and with no new search, 55 formation energies moved by 0.13 eV, and 39 levels by 0.12 (root mean squares; both about 9% of that gap). Those of charged added O, of two holes and of two trapped electrons moved by up to 0.5. At the same structures, 16 r²SCAN levels differed in VASP by 0.04 eV, and 47 formation energies by 0.08 (root mean squares; 3 and 6% of that gap). From each method's conduction edge, 27 two-electron levels of added O, and of N, F or Cl in an O's place, lay on average 0.60 eV higher in r²SCAN than in the RPA with G₀W₀'s edge, and 0.42 higher in HSE06 (20 and 14% of G₀W₀'s gap). DD-PBE0's and HISS's differed from the RPA's by 2 and 4% of it (root mean squares). No energy or level of this defect in an amorphous film was compared with a measurement, so those and their trends with composition are unchecked. In crystals, the enthalpies of making Zn₃N₂, GaN and InN from their metals' oxides and N₂, with O₂ given off, were compared with measured ones, at 298 K and with r²SCAN's harmonic modes. HSE06's were 8% too low (0.39 eV for each N; a root mean square), which misses our bar of 0.2 eV, DD-PBE0's 8%, r²SCAN's 6% and HISS's 3%. HSE06's changes between metals were off by 22% of the measured changes, within our bar of 50%. In crystalline ZnO, the (0/−1) level's depth under the conduction edge was compared with a measured optical threshold. HSE06's was 45% too shallow (0.95 eV), which misses our bar of 0.3 eV, r²SCAN's 72%, DD-PBE0's 30% and HISS's 27%, though a threshold can overstate a level's depth. There HSE06 puts most of the neutral form's hole on N, as is observed. The level's change between oxides is unchecked. HSE06's gap of amorphous InGaZnO₄ is 21% under measured ones, and DD-PBE0's and HISS's are 8 to 9% over."], "members": [{"member": "In:Ga:Zn = 5:1:3, cooled at 10 K/ps", "note": "Over 12 of 12 sites, with a standard error of about 0.12.", "r²SCAN": 5.16, "HSE06": 5.23, "DD-PBE0": 5.57, "HISS": 5.82, "HSE06, relaxed": 5.26}, {"member": "In:Ga:Zn = 5:1:6, cooled at 10 K/ps", "note": "Over 14 of 14 sites, with a standard error of about 0.13.", "r²SCAN": 5.01, "HSE06": 5.15, "DD-PBE0": 5.49, "HISS": 5.82, "HSE06, relaxed": 5.17}], "agreement": {"margin": 0.19, "all methods": {"on_each_member's_sign": {"agree": 2, "disagree": 0}, "on_each_pair's_order": {"agree": 0, "disagree": 0, "too_close_to_tell": 1}}, "HSE06 against r²SCAN": {"on_each_member's_sign": {"agree": 2, "disagree": 0}, "on_each_pair's_order": {"agree": 0, "disagree": 0, "too_close_to_tell": 1}, "mean_difference": 0.105, "mean_absolute_difference_as_percent_of_the_mean_size": 2.1, "mean_absolute_difference_in_changes_between_members_as_percent_of_their_mean_size": null}, "DD-PBE0 against r²SCAN": {"on_each_member's_sign": {"agree": 2, "disagree": 0}, "on_each_pair's_order": {"agree": 0, "disagree": 0, "too_close_to_tell": 1}, "mean_difference": 0.445, "mean_absolute_difference_as_percent_of_the_mean_size": 8.8, "mean_absolute_difference_in_changes_between_members_as_percent_of_their_mean_size": null}, "HISS against r²SCAN": {"on_each_member's_sign": {"agree": 2, "disagree": 0}, "on_each_pair's_order": {"agree": 0, "disagree": 0, "too_close_to_tell": 1}, "mean_difference": 0.735, "mean_absolute_difference_as_percent_of_the_mean_size": 14.5, "mean_absolute_difference_in_changes_between_members_as_percent_of_their_mean_size": null}, "HSE06, relaxed against r²SCAN": {"on_each_member's_sign": {"agree": 2, "disagree": 0}, "on_each_pair's_order": {"agree": 0, "disagree": 0, "too_close_to_tell": 1}, "mean_difference": 0.13, "mean_absolute_difference_as_percent_of_the_mean_size": 2.6, "mean_absolute_difference_in_changes_between_members_as_percent_of_their_mean_size": null}}}, {"quantity": "the mean over sites of the formation energy at charge 0, in eV", "methods_and_checks": ["Plane-wave PAW DFT in our DFT code, in periodic amorphous cells of about 72 metal atoms that a learned potential quenched and r²SCAN relaxed. r²SCAN found the structures, and the hybrids are single points there. DD-PBE0 has 1/ε∞ of exact exchange, and HISS is a double range-separated hybrid. Each site is an O that was chosen at random, apart from its cell's others. \"HSE06, relaxed\" is no single point, but has each structure converged again in HSE06. At each charge DFT relaxed starting structures about the site. Where a first round of those gave a form of the wanted sort, with an even number of electrons, a learned potential proposed more. The lowest form of that sort was taken, which needn't be the lowest in the cell. Where hops were searched, it then settled, step by step, into any lower minimum that it reaches with its charge kept, either over less than 0.2 eV or, if that minimum is no hop away, by a way no higher than its lowest hop. The film wasn't annealed about it. At −1 it's the ion N³⁻ at the chosen O's site, or within 2.5 Å of it. At 0 that N has one hole, and at +1 it's bonded to a neighbouring O, wherever the two then lie. A lone N with two holes, or one that is bonded to several O, wasn't searched. A single hole counts as trapped if two atoms have at least 0.45 of its spin in r²SCAN, by Hirshfeld's moments. r²SCAN tends to spread a hole, and to distort the film too little about it. It may find none where a hybrid would, and the hybrids' single points may bind one too weakly. That, or a missed form, would make the correlation energy U too low. A formation energy has the Fermi level at the same method's conduction edge, counts N from ½N₂ and O from ½O₂ at rest, and has Kumagai and Oba's correction for a charge's images. A level (q/q′) is the Fermi level at which those charges' lowest forms tie. Unless they say otherwise, levels are counted from the same method's conduction edge in the perfect cell, with its atoms at rest, so a positive one is in the band. The valence edge is that cell's highest filled level, and a level under it means that the holes would rather be in the band. Two charges' forms may lie at different places, and what is calculated from both then includes the energy of that move. A site that has no such form, as one that traps nothing, has no value. Two sites that lead to one form count once. The methods share their sites, so they can agree on a difference that is only the sites' scatter. At 30 sites of ten such defects in three compositions, r²SCAN's search was repeated with up to twice the starts and other random shakes. Of their 55 forms, 51 kept their energy within 0.05 eV. The other four differed by 0.3 to 0.5 eV (20 to 35% of r²SCAN's mean gap), two each way, so a search can miss a lower form. In cells four times as large, relaxed again in r²SCAN at the lower cutoff and with no new search, 55 formation energies moved by 0.13 eV, and 39 levels by 0.12 (root mean squares; both about 9% of that gap). Those of charged added O, of two holes and of two trapped electrons moved by up to 0.5. At the same structures, 16 r²SCAN levels differed in VASP by 0.04 eV, and 47 formation energies by 0.08 (root mean squares; 3 and 6% of that gap). From each method's conduction edge, 27 two-electron levels of added O, and of N, F or Cl in an O's place, lay on average 0.60 eV higher in r²SCAN than in the RPA with G₀W₀'s edge, and 0.42 higher in HSE06 (20 and 14% of G₀W₀'s gap). DD-PBE0's and HISS's differed from the RPA's by 2 and 4% of it (root mean squares). No energy or level of this defect in an amorphous film was compared with a measurement, so those and their trends with composition are unchecked. In crystals, the enthalpies of making Zn₃N₂, GaN and InN from their metals' oxides and N₂, with O₂ given off, were compared with measured ones, at 298 K and with r²SCAN's harmonic modes. HSE06's were 8% too low (0.39 eV for each N; a root mean square), which misses our bar of 0.2 eV, DD-PBE0's 8%, r²SCAN's 6% and HISS's 3%. HSE06's changes between metals were off by 22% of the measured changes, within our bar of 50%. In crystalline ZnO, the (0/−1) level's depth under the conduction edge was compared with a measured optical threshold. HSE06's was 45% too shallow (0.95 eV), which misses our bar of 0.3 eV, r²SCAN's 72%, DD-PBE0's 30% and HISS's 27%, though a threshold can overstate a level's depth. There HSE06 puts most of the neutral form's hole on N, as is observed. The level's change between oxides is unchecked. HSE06's gap of amorphous InGaZnO₄ is 21% under measured ones, and DD-PBE0's and HISS's are 8 to 9% over."], "members": [{"member": "In:Ga:Zn = 5:1:3, cooled at 10 K/ps", "note": "Over 11 of 12 sites, with a standard error of about 0.08.", "r²SCAN": 4.61, "HSE06": 4.72, "DD-PBE0": 4.73, "HISS": 4.85, "HSE06, relaxed": 4.71}, {"member": "In:Ga:Zn = 5:1:6, cooled at 10 K/ps", "note": "Over 14 of 14 sites, with a standard error of about 0.06.", "r²SCAN": 4.57, "HSE06": 4.68, "DD-PBE0": 4.69, "HISS": 4.78, "HSE06, relaxed": 4.67}], "agreement": {"margin": 0.11, "all methods": {"on_each_member's_sign": {"agree": 2, "disagree": 0}, "on_each_pair's_order": {"agree": 0, "disagree": 0, "too_close_to_tell": 1}}, "HSE06 against r²SCAN": {"on_each_member's_sign": {"agree": 2, "disagree": 0}, "on_each_pair's_order": {"agree": 0, "disagree": 0, "too_close_to_tell": 1}, "mean_difference": 0.11, "mean_absolute_difference_as_percent_of_the_mean_size": 2.4, "mean_absolute_difference_in_changes_between_members_as_percent_of_their_mean_size": null}, "DD-PBE0 against r²SCAN": {"on_each_member's_sign": {"agree": 2, "disagree": 0}, "on_each_pair's_order": {"agree": 0, "disagree": 0, "too_close_to_tell": 1}, "mean_difference": 0.12, "mean_absolute_difference_as_percent_of_the_mean_size": 2.6, "mean_absolute_difference_in_changes_between_members_as_percent_of_their_mean_size": null}, "HISS against r²SCAN": {"on_each_member's_sign": {"agree": 2, "disagree": 0}, "on_each_pair's_order": {"agree": 0, "disagree": 0, "too_close_to_tell": 1}, "mean_difference": 0.225, "mean_absolute_difference_as_percent_of_the_mean_size": 4.9, "mean_absolute_difference_in_changes_between_members_as_percent_of_their_mean_size": null}, "HSE06, relaxed against r²SCAN": {"on_each_member's_sign": {"agree": 2, "disagree": 0}, "on_each_pair's_order": {"agree": 0, "disagree": 0, "too_close_to_tell": 1}, "mean_difference": 0.1, "mean_absolute_difference_as_percent_of_the_mean_size": 2.2, "mean_absolute_difference_in_changes_between_members_as_percent_of_their_mean_size": null}}}, {"quantity": "the mean over sites of the formation energy at charge −1, in eV", "methods_and_checks": ["Plane-wave PAW DFT in our DFT code, in periodic amorphous cells of about 72 metal atoms that a learned potential quenched and r²SCAN relaxed. r²SCAN found the structures, and the hybrids are single points there. DD-PBE0 has 1/ε∞ of exact exchange, and HISS is a double range-separated hybrid. Each site is an O that was chosen at random, apart from its cell's others. \"HSE06, relaxed\" is no single point, but has each structure converged again in HSE06. At each charge DFT relaxed starting structures about the site. Where a first round of those gave a form of the wanted sort, with an even number of electrons, a learned potential proposed more. The lowest form of that sort was taken, which needn't be the lowest in the cell. Where hops were searched, it then settled, step by step, into any lower minimum that it reaches with its charge kept, either over less than 0.2 eV or, if that minimum is no hop away, by a way no higher than its lowest hop. The film wasn't annealed about it. At −1 it's the ion N³⁻ at the chosen O's site, or within 2.5 Å of it. At 0 that N has one hole, and at +1 it's bonded to a neighbouring O, wherever the two then lie. A lone N with two holes, or one that is bonded to several O, wasn't searched. A single hole counts as trapped if two atoms have at least 0.45 of its spin in r²SCAN, by Hirshfeld's moments. r²SCAN tends to spread a hole, and to distort the film too little about it. It may find none where a hybrid would, and the hybrids' single points may bind one too weakly. That, or a missed form, would make the correlation energy U too low. A formation energy has the Fermi level at the same method's conduction edge, counts N from ½N₂ and O from ½O₂ at rest, and has Kumagai and Oba's correction for a charge's images. A level (q/q′) is the Fermi level at which those charges' lowest forms tie. Unless they say otherwise, levels are counted from the same method's conduction edge in the perfect cell, with its atoms at rest, so a positive one is in the band. The valence edge is that cell's highest filled level, and a level under it means that the holes would rather be in the band. Two charges' forms may lie at different places, and what is calculated from both then includes the energy of that move. A site that has no such form, as one that traps nothing, has no value. Two sites that lead to one form count once. The methods share their sites, so they can agree on a difference that is only the sites' scatter. At 30 sites of ten such defects in three compositions, r²SCAN's search was repeated with up to twice the starts and other random shakes. Of their 55 forms, 51 kept their energy within 0.05 eV. The other four differed by 0.3 to 0.5 eV (20 to 35% of r²SCAN's mean gap), two each way, so a search can miss a lower form. In cells four times as large, relaxed again in r²SCAN at the lower cutoff and with no new search, 55 formation energies moved by 0.13 eV, and 39 levels by 0.12 (root mean squares; both about 9% of that gap). Those of charged added O, of two holes and of two trapped electrons moved by up to 0.5. At the same structures, 16 r²SCAN levels differed in VASP by 0.04 eV, and 47 formation energies by 0.08 (root mean squares; 3 and 6% of that gap). From each method's conduction edge, 27 two-electron levels of added O, and of N, F or Cl in an O's place, lay on average 0.60 eV higher in r²SCAN than in the RPA with G₀W₀'s edge, and 0.42 higher in HSE06 (20 and 14% of G₀W₀'s gap). DD-PBE0's and HISS's differed from the RPA's by 2 and 4% of it (root mean squares). No energy or level of this defect in an amorphous film was compared with a measurement, so those and their trends with composition are unchecked. In crystals, the enthalpies of making Zn₃N₂, GaN and InN from their metals' oxides and N₂, with O₂ given off, were compared with measured ones, at 298 K and with r²SCAN's harmonic modes. HSE06's were 8% too low (0.39 eV for each N; a root mean square), which misses our bar of 0.2 eV, DD-PBE0's 8%, r²SCAN's 6% and HISS's 3%. HSE06's changes between metals were off by 22% of the measured changes, within our bar of 50%. In crystalline ZnO, the (0/−1) level's depth under the conduction edge was compared with a measured optical threshold. HSE06's was 45% too shallow (0.95 eV), which misses our bar of 0.3 eV, r²SCAN's 72%, DD-PBE0's 30% and HISS's 27%, though a threshold can overstate a level's depth. There HSE06 puts most of the neutral form's hole on N, as is observed. The level's change between oxides is unchecked. HSE06's gap of amorphous InGaZnO₄ is 21% under measured ones, and DD-PBE0's and HISS's are 8 to 9% over."], "members": [{"member": "In:Ga:Zn = 5:1:3, cooled at 10 K/ps", "note": "Over 11 of 12 sites, with a standard error of about 0.13.", "r²SCAN": 4.37, "HSE06": 4.18, "DD-PBE0": 3.88, "HISS": 4.02, "HSE06, relaxed": 4.14}, {"member": "In:Ga:Zn = 5:1:6, cooled at 10 K/ps", "note": "Over 14 of 14 sites, with a standard error of about 0.08.", "r²SCAN": 4.39, "HSE06": 4.17, "DD-PBE0": 3.86, "HISS": 3.98, "HSE06, relaxed": 4.12}], "agreement": {"margin": 0.18, "all methods": {"on_each_member's_sign": {"agree": 2, "disagree": 0}, "on_each_pair's_order": {"agree": 0, "disagree": 0, "too_close_to_tell": 1}}, "HSE06 against r²SCAN": {"on_each_member's_sign": {"agree": 2, "disagree": 0}, "on_each_pair's_order": {"agree": 0, "disagree": 0, "too_close_to_tell": 1}, "mean_difference": -0.205, "mean_absolute_difference_as_percent_of_the_mean_size": 4.7, "mean_absolute_difference_in_changes_between_members_as_percent_of_their_mean_size": null}, "DD-PBE0 against r²SCAN": {"on_each_member's_sign": {"agree": 2, "disagree": 0}, "on_each_pair's_order": {"agree": 0, "disagree": 0, "too_close_to_tell": 1}, "mean_difference": -0.51, "mean_absolute_difference_as_percent_of_the_mean_size": 11.6, "mean_absolute_difference_in_changes_between_members_as_percent_of_their_mean_size": null}, "HISS against r²SCAN": {"on_each_member's_sign": {"agree": 2, "disagree": 0}, "on_each_pair's_order": {"agree": 0, "disagree": 0, "too_close_to_tell": 1}, "mean_difference": -0.38, "mean_absolute_difference_as_percent_of_the_mean_size": 8.7, "mean_absolute_difference_in_changes_between_members_as_percent_of_their_mean_size": null}, "HSE06, relaxed against r²SCAN": {"on_each_member's_sign": {"agree": 2, "disagree": 0}, "on_each_pair's_order": {"agree": 0, "disagree": 0, "too_close_to_tell": 1}, "mean_difference": -0.25, "mean_absolute_difference_as_percent_of_the_mean_size": 5.7, "mean_absolute_difference_in_changes_between_members_as_percent_of_their_mean_size": null}}}, {"quantity": "the mean over sites of the energy of filling the same site's vacancy from ½N₂, from charge 0 to −1, with electrons at the conduction edge, in eV", "methods_and_checks": ["Plane-wave PAW DFT in our DFT code, in periodic amorphous cells of about 72 metal atoms that a learned potential quenched and r²SCAN relaxed. r²SCAN found the structures, and the hybrids are single points there. DD-PBE0 has 1/ε∞ of exact exchange, and HISS is a double range-separated hybrid. Each site is an O that was chosen at random, apart from its cell's others. \"HSE06, relaxed\" is no single point, but has each structure converged again in HSE06. At each charge DFT relaxed starting structures about the site. Where a first round of those gave a form of the wanted sort, with an even number of electrons, a learned potential proposed more. The lowest form of that sort was taken, which needn't be the lowest in the cell. Where hops were searched, it then settled, step by step, into any lower minimum that it reaches with its charge kept, either over less than 0.2 eV or, if that minimum is no hop away, by a way no higher than its lowest hop. The film wasn't annealed about it. At −1 it's the ion N³⁻ at the chosen O's site, or within 2.5 Å of it. At 0 that N has one hole, and at +1 it's bonded to a neighbouring O, wherever the two then lie. A lone N with two holes, or one that is bonded to several O, wasn't searched. A single hole counts as trapped if two atoms have at least 0.45 of its spin in r²SCAN, by Hirshfeld's moments. r²SCAN tends to spread a hole, and to distort the film too little about it. It may find none where a hybrid would, and the hybrids' single points may bind one too weakly. That, or a missed form, would make the correlation energy U too low. A formation energy has the Fermi level at the same method's conduction edge, counts N from ½N₂ and O from ½O₂ at rest, and has Kumagai and Oba's correction for a charge's images. A level (q/q′) is the Fermi level at which those charges' lowest forms tie. Unless they say otherwise, levels are counted from the same method's conduction edge in the perfect cell, with its atoms at rest, so a positive one is in the band. The valence edge is that cell's highest filled level, and a level under it means that the holes would rather be in the band. Two charges' forms may lie at different places, and what is calculated from both then includes the energy of that move. A site that has no such form, as one that traps nothing, has no value. Two sites that lead to one form count once. The methods share their sites, so they can agree on a difference that is only the sites' scatter. At 30 sites of ten such defects in three compositions, r²SCAN's search was repeated with up to twice the starts and other random shakes. Of their 55 forms, 51 kept their energy within 0.05 eV. The other four differed by 0.3 to 0.5 eV (20 to 35% of r²SCAN's mean gap), two each way, so a search can miss a lower form. In cells four times as large, relaxed again in r²SCAN at the lower cutoff and with no new search, 55 formation energies moved by 0.13 eV, and 39 levels by 0.12 (root mean squares; both about 9% of that gap). Those of charged added O, of two holes and of two trapped electrons moved by up to 0.5. At the same structures, 16 r²SCAN levels differed in VASP by 0.04 eV, and 47 formation energies by 0.08 (root mean squares; 3 and 6% of that gap). From each method's conduction edge, 27 two-electron levels of added O, and of N, F or Cl in an O's place, lay on average 0.60 eV higher in r²SCAN than in the RPA with G₀W₀'s edge, and 0.42 higher in HSE06 (20 and 14% of G₀W₀'s gap). DD-PBE0's and HISS's differed from the RPA's by 2 and 4% of it (root mean squares). No energy or level of this defect in an amorphous film was compared with a measurement, so those and their trends with composition are unchecked. In crystals, the enthalpies of making Zn₃N₂, GaN and InN from their metals' oxides and N₂, with O₂ given off, were compared with measured ones, at 298 K and with r²SCAN's harmonic modes. HSE06's were 8% too low (0.39 eV for each N; a root mean square), which misses our bar of 0.2 eV, DD-PBE0's 8%, r²SCAN's 6% and HISS's 3%. HSE06's changes between metals were off by 22% of the measured changes, within our bar of 50%. In crystalline ZnO, the (0/−1) level's depth under the conduction edge was compared with a measured optical threshold. HSE06's was 45% too shallow (0.95 eV), which misses our bar of 0.3 eV, r²SCAN's 72%, DD-PBE0's 30% and HISS's 27%, though a threshold can overstate a level's depth. There HSE06 puts most of the neutral form's hole on N, as is observed. The level's change between oxides is unchecked. HSE06's gap of amorphous InGaZnO₄ is 21% under measured ones, and DD-PBE0's and HISS's are 8 to 9% over."], "members": [{"member": "In:Ga:Zn = 5:1:3, cooled at 10 K/ps", "note": "Over 9 of 12 sites, with a standard error of about 0.29. Those that have it needn't be typical.", "r²SCAN": 0.74, "HSE06": 0.76, "DD-PBE0": 0.43, "HISS": 0.15}, {"member": "In:Ga:Zn = 5:1:6, cooled at 10 K/ps", "note": "Over 12 of 14 sites, with a standard error of about 0.11.", "r²SCAN": 1.27, "HSE06": 1.27, "DD-PBE0": 0.93, "HISS": 0.67, "HSE06, relaxed": 1.23}], "agreement": {"margin": 0.41, "all methods": {"on_each_member's_sign": {"agree": 1, "disagree": 0, "too_close_to_tell": 1}, "on_each_pair's_order": {"agree": 1, "disagree": 0}}, "HSE06 against r²SCAN": {"on_each_member's_sign": {"agree": 2, "disagree": 0}, "on_each_pair's_order": {"agree": 1, "disagree": 0}, "mean_difference": 0.01, "mean_absolute_difference_as_percent_of_the_mean_size": 1.0, "mean_absolute_difference_in_changes_between_members_as_percent_of_their_mean_size": 3.8}, "DD-PBE0 against r²SCAN": {"on_each_member's_sign": {"agree": 2, "disagree": 0}, "on_each_pair's_order": {"agree": 1, "disagree": 0}, "mean_difference": -0.325, "mean_absolute_difference_as_percent_of_the_mean_size": 32.3, "mean_absolute_difference_in_changes_between_members_as_percent_of_their_mean_size": 5.7}, "HISS against r²SCAN": {"on_each_member's_sign": {"agree": 1, "disagree": 0, "too_close_to_tell": 1}, "on_each_pair's_order": {"agree": 1, "disagree": 0}, "mean_difference": -0.595, "mean_absolute_difference_as_percent_of_the_mean_size": 59.2, "mean_absolute_difference_in_changes_between_members_as_percent_of_their_mean_size": 1.9}}}, {"quantity": "the mean over sites of the energy of filling the same site's vacancy from ½N₂, from charge +2 to −1, with electrons at the conduction edge, in eV", "methods_and_checks": ["Plane-wave PAW DFT in our DFT code, in periodic amorphous cells of about 72 metal atoms that a learned potential quenched and r²SCAN relaxed. r²SCAN found the structures, and the hybrids are single points there. DD-PBE0 has 1/ε∞ of exact exchange, and HISS is a double range-separated hybrid. Each site is an O that was chosen at random, apart from its cell's others. \"HSE06, relaxed\" is no single point, but has each structure converged again in HSE06. At each charge DFT relaxed starting structures about the site. Where a first round of those gave a form of the wanted sort, with an even number of electrons, a learned potential proposed more. The lowest form of that sort was taken, which needn't be the lowest in the cell. Where hops were searched, it then settled, step by step, into any lower minimum that it reaches with its charge kept, either over less than 0.2 eV or, if that minimum is no hop away, by a way no higher than its lowest hop. The film wasn't annealed about it. At −1 it's the ion N³⁻ at the chosen O's site, or within 2.5 Å of it. At 0 that N has one hole, and at +1 it's bonded to a neighbouring O, wherever the two then lie. A lone N with two holes, or one that is bonded to several O, wasn't searched. A single hole counts as trapped if two atoms have at least 0.45 of its spin in r²SCAN, by Hirshfeld's moments. r²SCAN tends to spread a hole, and to distort the film too little about it. It may find none where a hybrid would, and the hybrids' single points may bind one too weakly. That, or a missed form, would make the correlation energy U too low. A formation energy has the Fermi level at the same method's conduction edge, counts N from ½N₂ and O from ½O₂ at rest, and has Kumagai and Oba's correction for a charge's images. A level (q/q′) is the Fermi level at which those charges' lowest forms tie. Unless they say otherwise, levels are counted from the same method's conduction edge in the perfect cell, with its atoms at rest, so a positive one is in the band. The valence edge is that cell's highest filled level, and a level under it means that the holes would rather be in the band. Two charges' forms may lie at different places, and what is calculated from both then includes the energy of that move. A site that has no such form, as one that traps nothing, has no value. Two sites that lead to one form count once. The methods share their sites, so they can agree on a difference that is only the sites' scatter. At 30 sites of ten such defects in three compositions, r²SCAN's search was repeated with up to twice the starts and other random shakes. Of their 55 forms, 51 kept their energy within 0.05 eV. The other four differed by 0.3 to 0.5 eV (20 to 35% of r²SCAN's mean gap), two each way, so a search can miss a lower form. In cells four times as large, relaxed again in r²SCAN at the lower cutoff and with no new search, 55 formation energies moved by 0.13 eV, and 39 levels by 0.12 (root mean squares; both about 9% of that gap). Those of charged added O, of two holes and of two trapped electrons moved by up to 0.5. At the same structures, 16 r²SCAN levels differed in VASP by 0.04 eV, and 47 formation energies by 0.08 (root mean squares; 3 and 6% of that gap). From each method's conduction edge, 27 two-electron levels of added O, and of N, F or Cl in an O's place, lay on average 0.60 eV higher in r²SCAN than in the RPA with G₀W₀'s edge, and 0.42 higher in HSE06 (20 and 14% of G₀W₀'s gap). DD-PBE0's and HISS's differed from the RPA's by 2 and 4% of it (root mean squares). No energy or level of this defect in an amorphous film was compared with a measurement, so those and their trends with composition are unchecked. In crystals, the enthalpies of making Zn₃N₂, GaN and InN from their metals' oxides and N₂, with O₂ given off, were compared with measured ones, at 298 K and with r²SCAN's harmonic modes. HSE06's were 8% too low (0.39 eV for each N; a root mean square), which misses our bar of 0.2 eV, DD-PBE0's 8%, r²SCAN's 6% and HISS's 3%. HSE06's changes between metals were off by 22% of the measured changes, within our bar of 50%. In crystalline ZnO, the (0/−1) level's depth under the conduction edge was compared with a measured optical threshold. HSE06's was 45% too shallow (0.95 eV), which misses our bar of 0.3 eV, r²SCAN's 72%, DD-PBE0's 30% and HISS's 27%, though a threshold can overstate a level's depth. There HSE06 puts most of the neutral form's hole on N, as is observed. The level's change between oxides is unchecked. HSE06's gap of amorphous InGaZnO₄ is 21% under measured ones, and DD-PBE0's and HISS's are 8 to 9% over."], "members": [{"member": "In:Ga:Zn = 5:1:3, cooled at 10 K/ps", "note": "Over 7 of 12 sites, with a standard error of about 0.34. Those that have it needn't be typical.", "r²SCAN": 1.69, "HSE06": 1.29, "DD-PBE0": 0.32, "HISS": -0.01, "HSE06, relaxed": 1.18}, {"member": "In:Ga:Zn = 5:1:6, cooled at 10 K/ps", "note": "Over 12 of 14 sites, with a standard error of about 0.18.", "r²SCAN": 1.84, "HSE06": 1.43, "DD-PBE0": 0.45, "HISS": 0.2, "HSE06, relaxed": 1.32}], "agreement": {"margin": 0.48, "all methods": {"on_each_member's_sign": {"agree": 0, "disagree": 0, "too_close_to_tell": 2}, "on_each_pair's_order": {"agree": 0, "disagree": 0, "too_close_to_tell": 1}}, "HSE06 against r²SCAN": {"on_each_member's_sign": {"agree": 2, "disagree": 0}, "on_each_pair's_order": {"agree": 0, "disagree": 0, "too_close_to_tell": 1}, "mean_difference": -0.405, "mean_absolute_difference_as_percent_of_the_mean_size": 22.9, "mean_absolute_difference_in_changes_between_members_as_percent_of_their_mean_size": null}, "DD-PBE0 against r²SCAN": {"on_each_member's_sign": {"agree": 0, "disagree": 0, "too_close_to_tell": 2}, "on_each_pair's_order": {"agree": 0, "disagree": 0, "too_close_to_tell": 1}, "mean_difference": -1.38, "mean_absolute_difference_as_percent_of_the_mean_size": 78.2, "mean_absolute_difference_in_changes_between_members_as_percent_of_their_mean_size": null}, "HISS against r²SCAN": {"on_each_member's_sign": {"agree": 0, "disagree": 0, "too_close_to_tell": 2}, "on_each_pair's_order": {"agree": 0, "disagree": 0, "too_close_to_tell": 1}, "mean_difference": -1.67, "mean_absolute_difference_as_percent_of_the_mean_size": 94.6, "mean_absolute_difference_in_changes_between_members_as_percent_of_their_mean_size": null}, "HSE06, relaxed against r²SCAN": {"on_each_member's_sign": {"agree": 2, "disagree": 0}, "on_each_pair's_order": {"agree": 0, "disagree": 0, "too_close_to_tell": 1}, "mean_difference": -0.515, "mean_absolute_difference_as_percent_of_the_mean_size": 29.2, "mean_absolute_difference_in_changes_between_members_as_percent_of_their_mean_size": null}}}]}